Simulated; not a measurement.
{"conductor": "WC (WC type)", "space_group": "P-6m2 (187)", "shape": "a free-standing (0001) film with both faces ending in W", "atoms_in_the_bare_cut's_repeat": "W2C", "nominal_thickness_nm_at_r²SCAN's_lattice": 0.43, "series": ["The (0001) films of WC (WC type) with both faces ending in W"], "about": "The ballistic conductance counts the channels that are open along the current, with the atoms at rest. It's the most that this perfect periodic structure could pass, with ideal contacts, and isn't a resistivity: a real line conducts far less once it's longer than a mean free path, and roughness can scatter its surface's states most.", "method": "Plane-wave PAW DFT in VASP, in r²SCAN, PBEsol, RPBE and PBEsol+SOC, at 450 eV, with the datasets C and W_sv, about 15 Å of vacuum and no dipole correction. The structure is r²SCAN's, and in PBEsol and RPBE it's scaled evenly to that method's own bulk volume, without being relaxed again. PBEsol+SOC adds spin–orbit coupling to PBEsol's converged potential, without further self-consistency. The self-consistent run, which gives the work function, has a Gaussian smearing of 0.06 eV, and k-points that span 60 Å or more. In its fixed potential we took the bands and their slopes at 376 k-points in r²SCAN, on a mesh that is 2 times as fine near the Fermi level. Our own script then continued each level linearly across its cell of that mesh, found the chemical potential at 300 K, and averaged the number of open channels over the electrons' energies. The bulk's values are calculated likewise, along the same direction. The nominal thickness is that of a layer that holds the conductor's atoms at the bulk's mean volume for an atom. The excess energy is at 0 K, over as much of the bulk crystal as its atoms make, with the rest as W metal. That is a lower bound, as the conductor may form a richer compound before it can stand beside that element. 1 fΩ m² is 10⁻¹⁵ Ω m², and one quantum is 77.5 µS.", "structure_found_by": "It's a flat cut through the crystal. It keeps r²SCAN's bulk lattice along its plane, in the shortest repeat. PBEsol relaxed all its atoms, both as cut and from a shaken start with no symmetry. The shaken one ended no lower, to within 4 meV, so r²SCAN then relaxed the other. Longer repeats and other packings weren't searched, so it needn't be the lowest form, and a real film might reconstruct or break up. r²SCAN's relaxation has 0.1 eV of smearing, and k-points that span 40 Å or more. With those it also tried a start with parallel moments and one with mixed signs. No moment of 0.1 μB stayed that lowers the cell by 3 meV, so the final runs start with no spin.", "tests": "Our sums gave free electrons' exact conductance within 1% in one, two and three dimensions, but they can miscount at a node or a small gap, usually upwards, unless the mesh there is very fine. Several metals' bulk conductances are within about 1% of those that a second code, our DFT code, gave by another method, and CoSi's and CuAl2's within 3%. A finer mesh moved most tested bulks' by at most about 1%. In seven films, of Cu, Ru, Mo, NiAl, MoP, CoSi and NbAs, a cutoff of 600 eV, 5 Å more vacuum, denser k-points or a finer mesh for the bands moved r²SCAN's conductance by at most 1.1%, its excess energy by 0.4% and its work function by 0.03 eV (0.7%). ", "lab_check": "The conductance hasn't been checked against measurements. The work functions missed our check, on 24 clean faces of ten elements, in films of 1.5 nm or more, against Derry, Kern and Worth's recommended values (as arXiv:1902.07811 quotes them). On average r²SCAN's were 0.28 eV (5.9%) off, PBEsol's 0.20 eV (4.2%) and RPBE's 0.41 eV (8.7%), mostly too low, where our mark was 5%. Their changes between faces were 38 to 43% off, against a mark of 35%, though about 89% had the right sign.", "doubts": ["Some of these results are doubtful; see the notes after them."], "results": {"r²SCAN": {"ballistic_conductance_along": {"[11-20]": {"in_quanta_of_2e2_over_h_per_nm_of_width": 2.64, "per_area_of_the_cross_section_per_fOhm_m2": 0.48, "the_bulk's_per_fOhm_m2": 0.264, "over_the_bulk's": 1.81, "quanta_with_the_chemical_potential_shifted_by_eV": {"-0.2": 2.78, "-0.1": 2.75, "+0.1": 2.89, "+0.2": 4.53}, "conductivity_over_the_bulk's_if_all_states_had_one_lifetime": 2.1}, "[1-100]": {"in_quanta_of_2e2_over_h_per_nm_of_width": 2.62, "per_area_of_the_cross_section_per_fOhm_m2": 0.477, "the_bulk's_per_fOhm_m2": 0.264, "over_the_bulk's": 1.81, "quanta_with_the_chemical_potential_shifted_by_eV": {"-0.2": 2.77, "-0.1": 2.73, "+0.1": 2.87, "+0.2": 4.51}, "conductivity_over_the_bulk's_if_all_states_had_one_lifetime": 2.1}}, "density_of_states_at_the_chemical_potential_per_eV_and_atom_of_the_conductor": 0.18, "the_bulk's_density_of_states": 0.135, "work_function_eV": 4.99, "excess_energy_eV_per_atom": 1.066, "excess_energy_per_nominal_surface_J_m2": 3.48}, "PBEsol": {"lengths_scaled_by": 0.9952, "ballistic_conductance_along": {"[11-20]": {"in_quanta_of_2e2_over_h_per_nm_of_width": 3.56, "per_area_of_the_cross_section_per_fOhm_m2": 0.65, "the_bulk's_per_fOhm_m2": 0.303, "over_the_bulk's": 2.14, "quanta_with_the_chemical_potential_shifted_by_eV": {"-0.2": 3.49, "-0.1": 3.09, "+0.1": 5.4, "+0.2": 6.66}, "conductivity_over_the_bulk's_if_all_states_had_one_lifetime": 2.35}, "[1-100]": {"in_quanta_of_2e2_over_h_per_nm_of_width": 3.54, "per_area_of_the_cross_section_per_fOhm_m2": 0.646, "the_bulk's_per_fOhm_m2": 0.303, "over_the_bulk's": 2.13, "quanta_with_the_chemical_potential_shifted_by_eV": {"-0.2": 3.48, "-0.1": 3.07, "+0.1": 5.38, "+0.2": 6.7}, "conductivity_over_the_bulk's_if_all_states_had_one_lifetime": 2.35}}, "density_of_states_at_the_chemical_potential_per_eV_and_atom_of_the_conductor": 0.321, "the_bulk's_density_of_states": 0.15, "work_function_eV": 4.93, "excess_energy_eV_per_atom": 1.085, "excess_energy_per_nominal_surface_J_m2": 3.57}, "RPBE": {"lengths_scaled_by": 1.0065, "ballistic_conductance_along": {"[11-20]": {"in_quanta_of_2e2_over_h_per_nm_of_width": 2.96, "per_area_of_the_cross_section_per_fOhm_m2": 0.535, "the_bulk's_per_fOhm_m2": 0.275, "over_the_bulk's": 1.95, "quanta_with_the_chemical_potential_shifted_by_eV": {"-0.2": 2.98, "-0.1": 2.87, "+0.1": 4.46, "+0.2": 6.09}, "conductivity_over_the_bulk's_if_all_states_had_one_lifetime": 2.24}, "[1-100]": {"in_quanta_of_2e2_over_h_per_nm_of_width": 2.95, "per_area_of_the_cross_section_per_fOhm_m2": 0.532, "the_bulk's_per_fOhm_m2": 0.275, "over_the_bulk's": 1.94, "quanta_with_the_chemical_potential_shifted_by_eV": {"-0.2": 2.97, "-0.1": 2.86, "+0.1": 4.45, "+0.2": 6.09}, "conductivity_over_the_bulk's_if_all_states_had_one_lifetime": 2.24}}, "density_of_states_at_the_chemical_potential_per_eV_and_atom_of_the_conductor": 0.245, "the_bulk's_density_of_states": 0.151, "work_function_eV": 4.74, "excess_energy_eV_per_atom": 0.953, "excess_energy_per_nominal_surface_J_m2": 3.07}, "PBEsol+SOC": {"lengths_scaled_by": 0.9952, "ballistic_conductance_along": {"[11-20]": {"in_quanta_of_2e2_over_h_per_nm_of_width": 3.84, "per_area_of_the_cross_section_per_fOhm_m2": 0.701, "the_bulk's_per_fOhm_m2": 0.298, "over_the_bulk's": 2.35, "quanta_with_the_chemical_potential_shifted_by_eV": {"-0.2": 3.33, "-0.1": 3.18, "+0.1": 4.33, "+0.2": 5.55}, "conductivity_over_the_bulk's_if_all_states_had_one_lifetime": 2.43}, "[1-100]": {"in_quanta_of_2e2_over_h_per_nm_of_width": 3.85, "per_area_of_the_cross_section_per_fOhm_m2": 0.704, "the_bulk's_per_fOhm_m2": 0.298, "over_the_bulk's": 2.36, "quanta_with_the_chemical_potential_shifted_by_eV": {"-0.2": 3.29, "-0.1": 3.16, "+0.1": 4.39, "+0.2": 5.56}, "conductivity_over_the_bulk's_if_all_states_had_one_lifetime": 2.43}}, "density_of_states_at_the_chemical_potential_per_eV_and_atom_of_the_conductor": 0.38, "the_bulk's_density_of_states": 0.156}}, "agreement_on_the_conductance_per_area": {"[11-20]": {"range_across_methods_as_percent_of_their_mean": 37, "it_is": "above the bulk's in every method"}, "[1-100]": {"range_across_methods_as_percent_of_their_mean": 38, "it_is": "above the bulk's in every method"}}, "inside_the_film": {"about": "In r²SCAN. The shares of the conductance along [11-20] weigh each state by its projections on the atoms' spheres, which favour d orbitals.", "layers": 3, "spacings_of_the_top_layers_in_the_bulk_and_here_A": [[1.42, 1.369], [1.42, 1.369]], "percent_of_the_conductance_by_layer_from_the_top": [["W", 45.9], ["C", 8.1], ["W", 45.9]]}, "structure_in_r²SCAN": {"repeat_A": [[2.9164, 0.0, 0.0], [1.4582, 2.5256, 0.0]], "currents'_directions": {"[11-20]": [1.0, 0.0, 0.0], "[1-100]": [0.0, -1.0, 0.0]}, "atoms_A": [["W", 0.0, 0.0, 7.531], ["C", 1.458, 0.842, 8.9], ["W", 0.0, 0.0, 10.269]]}, "notes_on_the_results": {"doubts": ["In PBEsol and RPBE the conductance changes by over half within 0.1 eV of the chemical potential, so a small error in the levels would move it much."]}, "run_times": ["r²SCAN relaxation of a bulk crystal, in VASP, 4 runs (1 to 2 atoms): 13 to 41 s each on 16 vCPUs (AMD EPYC, Intel Xeon).", "r²SCAN bands of a bulk crystal, in VASP (2 atoms): 1,062 s on 16 vCPUs (AMD EPYC).", "PBEsol relaxation of a bulk crystal, in VASP, 4 runs (1 to 2 atoms): 5 to 50 s each on 16 vCPUs (AMD EPYC, Intel Xeon).", "PBEsol bands of a bulk crystal, in VASP (2 atoms): 257 s on 16 vCPUs (AMD EPYC).", "RPBE relaxation of a bulk crystal, in VASP, 4 runs (1 to 2 atoms): 10 to 38 s each on 16 vCPUs (AMD EPYC, Intel Xeon).", "RPBE bands of a bulk crystal, in VASP (2 atoms): 310 s on 16 vCPUs (AMD EPYC).", "PBEsol bands with spin–orbit coupling of a bulk crystal, in VASP (2 atoms): 1,563 s on 16 vCPUs (AMD EPYC).", "PBEsol relaxation of a film, in VASP, 2 runs (3 atoms): 27 to 67 s each on 16 vCPUs (AMD EPYC, Intel Xeon).", "r²SCAN relaxation of a film, in VASP (3 atoms): 57 s on 16 vCPUs (Intel Xeon).", "r²SCAN single point of a film, in VASP, 2 runs (3 atoms): 98 to 101 s each on 16 vCPUs (AMD EPYC).", "r²SCAN bands of a film, in VASP (3 atoms): 263 s on 16 vCPUs (Intel Xeon).", "r²SCAN single point of a bulk crystal, in VASP, 2 runs (1 to 2 atoms): 15 to 33 s each on 16 vCPUs (AMD EPYC, Intel Xeon).", "PBEsol bands of a film, in VASP (3 atoms): 108 s on 16 vCPUs (Intel Xeon).", "PBEsol single point of a bulk crystal, in VASP, 2 runs (1 to 2 atoms): 16 to 19 s each on 16 vCPUs (AMD EPYC, Intel Xeon).", "RPBE bands of a film, in VASP (3 atoms): 121 s on 16 vCPUs (AMD EPYC).", "RPBE single point of a bulk crystal, in VASP, 2 runs (1 to 2 atoms): 11 to 18 s each on 16 vCPUs (AMD EPYC, Intel Xeon).", "PBEsol bands with spin–orbit coupling of a film, in VASP (3 atoms): 546 s on 16 vCPUs (AMD EPYC)."]}